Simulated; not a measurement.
{"material": "amorphous Ge₃₉Te₃₂Se₂₉", "family": "selector and phase-change alloys", "design": {"base": "Ge", "second": "Te", "second_percent": 32, "third": "Se", "third_percent": 29, "fourth": null, "fourth_percent": 0}, "nominal_atomic_percent": {"Ge": 39.0, "Se": 29.0, "Te": 32.0}, "method": "One cell of this glass, which learned potentials quenched from the melt and DFT then relaxed. One cell's values scatter about the glass's. The melts were cooled under a load, which was chosen to bring six trial glasses near their measured densities. So fast a quench leaves more disorder than a real glass has, and the composition may really crystallise or unmix. VASP then calculated the cells in r²SCAN+rVV10 at one k-point, without spin. A cell counts as relaxed if no force is over 0.15 eV/Å. A learned potential proposes how the ions follow a strain or a field, and directions in which it slides are pinned. That can leave one cell's modulus a fifth too high. The moduli are Voigt's averages, an upper bound. Neighbours are counted within 0.4 Å of the sum of their covalent radii but not across four-membered rings, and their means are over the atoms. The mean bond length averages each kind of bond's median. The formation energy is from the elements' crystals and molecules, whose runs had their own cutoff and k-meshes, with no correction. The electrons' responses are plain r²SCAN's. The spectrum is of independent electrons on a finer mesh, with the empty bands raised by HSE06's shift. Tauc's line is fitted where α is 100,000 to 400,000 per cm. The index is at 1550 nm, from that spectrum alone. The index leaves out the defects' absorption, below the Tauc gap or under 0.25 eV in r²SCAN. A nearly gapless cell's index can be a fifth from the others'.", "check_against_measurements": {"summary": "Against measurements on chalcogenide films and glasses, this method's mean error, and its root-mean-square error in a change, were: density 3% low and 4% (32 cases, and 1 with no value); Young's modulus 14% low and 20% (32 cases); index 7% high and 11% (18 cases); dielectric constant κ 4% high and 24% (8 cases, and 2 with no value); Tauc gap 22% low and 29% (27 cases). Over amorphous materials of all sorts, they were 1% high and 2% for 50 bond lengths, and 1% high and 13% for 53 coordination numbers. Between like materials the Tauc gap did no better than predicting no change. There were too few cases to judge dielectric constant κ. No formation energy or thermal conductivity was compared.", "properties": {"density": {"bar": "met", "least_change_taken_as_resolved": "10%"}, "Young's modulus": {"bar": "missed, with an error in a change of 20%, against a bar of 13% and 44% for predicting no change", "least_change_taken_as_resolved": "22%"}, "refractive index": {"bar": "missed, with an error in a change of 11%, against a bar of 3.5% and 22% for predicting no change", "least_change_taken_as_resolved": "13%"}, "mean bond length": {"bar": "missed, with an error in a change of 2.7% among films, against a bar of 2% and 22% for predicting no change", "least_change_taken_as_resolved": "4%"}, "mean coordination number": {"bar": "missed, with an error in a change of 13% (15% among films), against a bar of 10% and 69% for predicting no change", "least_change_taken_as_resolved": "17%"}}, "failed": {"Tauc gap, between like materials": "an error in a change of 29%, against a bar of 9% and 24% for predicting no change"}}, "atoms_in_the_cell": {"Ge": 39, "Se": 29, "Te": 32}, "density_g_per_cm3": 4.923, "youngs_modulus_gpa": 24.63, "mean_coordination": 2.8, "mean_bond_length_angstrom": 2.563, "formation_energy_ev_per_atom": -0.061, "static_dielectric_constant": 15.425, "refractive_index": 3.372, "tauc_gap_ev": 0.953, "bulk_modulus_gpa": 16.511, "shear_modulus_gpa": 9.841, "electronic_dielectric_constant": 10.167, "hse06_gap_between_levels_at_gamma_ev": 1.156, "failures": [], "structure_from_the_learned_potential": {"cubic_cell_side_angstrom": 14.511, "positions_angstrom": {"Ge": [[7.618, 14.233, 2.192], [13.082, 3.485, 13.045], [3.896, 0.248, 3.57], [6.797, 9.127, 14.376], [10.048, 0.061, 5.007], [9.781, 5.953, 3.213], [0.928, 3.161, 7.092], [3.653, 7.959, 12.862], [4.297, 0.408, 14.171], [13.612, 12.586, 13.783], [4.023, 8.899, 5.791], [0.752, 4.747, 13.384], [6.472, 14.314, 11.316], [8.147, 0.196, 13.19], [8.772, 11.776, 9.165], [10.001, 10.734, 13.631], [10.751, 7.02, 6.848], [9.5, 2.876, 2.974], [0.815, 0.857, 12.944], [1.918, 7.251, 1.687], [0.727, 13.103, 8.667], [1.98, 3.788, 3.32], [11.715, 6.975, 12.308], [4.071, 8.752, 9.287], [7.114, 7.798, 7.762], [6.556, 14.476, 6.324], [8.695, 2.219, 9.615], [3.626, 5.615, 7.151], [10.74, 9.697, 4.591], [1.636, 10.442, 11.484], [12.484, 10.864, 1.868], [11.588, 5.369, 10.294], [10.352, 9.119, 8.067], [10.018, 7.938, 1.665], [12.305, 11.514, 10.439], [4.19, 6.32, 1.417], [8.612, 4.132, 12.647], [2.742, 1.144, 6.79], [12.908, 0.581, 6.143]], "Se": [[13.262, 13.683, 9.878], [8.733, 7.656, 14.131], [2.234, 7.935, 10.943], [13.061, 2.754, 7.018], [1.714, 1.41, 3.532], [12.524, 3.13, 10.717], [12.116, 0.526, 3.893], [12.283, 8.554, 1.165], [9.714, 1.029, 1.56], [2.503, 7.912, 7.381], [14.141, 6.757, 12.634], [0.122, 11.614, 1.32], [12.389, 5.78, 8.04], [13.167, 1.187, 13.86], [9.369, 10.423, 6.361], [12.047, 7.733, 4.985], [9.077, 9.719, 2.881], [5.544, 9.279, 12.312], [8.583, 12.977, 4.118], [1.386, 13.133, 12.764], [9.006, 2.219, 5.243], [12.489, 9.998, 8.597], [12.407, 11.29, 4.189], [2.576, 2.106, 13.917], [11.448, 4.24, 3.216], [4.488, 13.473, 12.324], [11.045, 12.34, 0.721], [1.329, 4.859, 5.366], [9.543, 1.896, 11.981]], "Te": [[5.903, 10.129, 6.981], [2.777, 0.117, 9.362], [2.608, 10.414, 4.227], [8.621, 6.233, 5.605], [6.173, 1.511, 4.043], [10.979, 4.871, 13.891], [0.612, 1.776, 10.324], [13.505, 10.182, 12.317], [5.977, 2.298, 10.304], [4.471, 4.047, 2.628], [6.237, 12.649, 9.362], [7.848, 4.63, 2.021], [8.529, 9.067, 9.922], [0.243, 5.2, 1.693], [5.74, 8.284, 2.122], [1.388, 10.679, 8.787], [7.569, 11.602, 14.45], [0.915, 5.205, 8.873], [2.078, 9.235, 0.009], [6.348, 1.981, 14.23], [10.103, 12.585, 11.451], [10.908, 13.972, 7.362], [0.565, 13.663, 6.116], [5.413, 6.387, 9.351], [3.926, 13.164, 1.552], [0.955, 8.274, 3.844], [8.976, 4.959, 9.979], [4.461, 5.589, 13.46], [5.447, 2.306, 7.512], [2.4, 3.908, 10.773], [5.007, 6.687, 4.978], [4.192, 13.194, 5.702]]}}, "structure_relaxed_by_dft": {"cubic_cell_side_angstrom": 14.589, "positions_angstrom": {"Ge": [[7.615, 14.282, 2.259], [13.139, 3.529, 13.091], [3.922, 0.3, 3.62], [6.842, 9.104, 14.392], [10.059, 0.007, 5.092], [9.839, 6.023, 3.179], [0.842, 3.236, 7.027], [3.685, 7.91, 12.884], [4.246, 0.429, 14.277], [13.687, 12.638, 13.769], [3.987, 9.2, 5.757], [0.774, 4.76, 13.16], [6.602, 14.309, 11.547], [8.158, 0.225, 13.537], [8.805, 11.715, 9.307], [10.101, 10.737, 13.741], [10.834, 7.086, 6.958], [9.557, 2.877, 3.077], [0.782, 0.935, 12.932], [1.954, 7.264, 1.651], [0.759, 13.252, 8.832], [1.996, 3.846, 3.259], [11.837, 7.062, 12.371], [4.194, 8.555, 9.282], [6.747, 7.706, 7.03], [6.561, 14.458, 6.454], [8.913, 2.183, 9.91], [3.353, 5.675, 6.943], [10.81, 9.76, 4.648], [1.788, 10.533, 11.473], [12.53, 10.977, 1.839], [11.645, 5.39, 10.418], [10.332, 9.14, 8.195], [10.033, 8.045, 1.675], [12.43, 11.522, 10.449], [4.244, 6.361, 1.452], [8.687, 4.127, 12.87], [2.692, 1.185, 6.877], [12.902, 0.635, 6.279]], "Se": [[13.319, 13.729, 9.99], [8.769, 7.602, 14.237], [2.306, 8.002, 10.902], [13.034, 2.846, 7.058], [1.725, 1.487, 3.627], [12.507, 3.099, 10.775], [12.127, 0.519, 4.007], [12.286, 8.641, 1.178], [9.729, 1.023, 1.654], [2.516, 8.056, 7.359], [14.248, 6.881, 12.832], [0.099, 11.684, 1.269], [12.453, 5.841, 8.146], [13.259, 1.299, 14.007], [9.576, 10.614, 6.477], [12.098, 7.774, 5.056], [9.057, 9.71, 3.02], [5.625, 9.156, 12.31], [8.623, 13.006, 4.16], [1.386, 13.273, 12.891], [9.001, 2.177, 5.332], [12.546, 9.878, 8.719], [12.474, 11.339, 4.174], [2.573, 2.135, 13.96], [11.471, 4.289, 3.391], [4.531, 13.546, 12.448], [11.013, 12.413, 0.758], [1.107, 4.963, 5.21], [9.656, 1.857, 12.335]], "Te": [[6.182, 10.32, 6.503], [2.754, 0.252, 9.515], [2.479, 10.541, 4.13], [8.737, 6.122, 5.697], [6.244, 1.506, 4.152], [11.085, 4.993, 13.993], [0.623, 1.948, 10.436], [13.723, 10.243, 12.299], [6.165, 2.23, 10.449], [4.54, 4.131, 2.78], [6.318, 12.678, 9.53], [7.939, 4.63, 2.021], [8.478, 9.055, 9.952], [0.382, 5.111, 1.401], [5.788, 8.373, 2.088], [1.445, 10.82, 8.793], [7.615, 11.563, 14.446], [1.02, 5.259, 8.835], [2.176, 9.24, 14.556], [6.293, 2.034, 14.402], [10.224, 12.535, 11.535], [10.922, 14.022, 7.468], [0.525, 13.836, 6.269], [5.175, 5.974, 9.276], [3.908, 13.272, 1.598], [0.901, 8.324, 3.763], [9.022, 4.965, 10.176], [4.381, 5.523, 13.596], [5.562, 2.194, 7.662], [3.136, 4.248, 10.307], [5.029, 6.929, 4.99], [4.103, 13.283, 5.736]]}}, "run_times": ["melt and quench on a learned NEP in LAMMPS, and an anneal on PET-MAD-S 1.6, 6 runs (100 atoms): 709 to 1,390 s each on 4 vCPUs (AMD EPYC, Intel Xeon).", "r²SCAN+rVV10 relaxation in VASP, 6 runs (100 atoms): 671 to 1,076 s each on 16 vCPUs (AMD EPYC, Intel Xeon).", "r²SCAN response to a field in VASP, 4 runs (100 atoms): 1,678 to 4,236 s each on 16 vCPUs (AMD EPYC, Intel Xeon).", "r²SCAN+rVV10 force constants in VASP, 4 runs (100 atoms): 506 to 691 s each on 16 vCPUs (AMD EPYC, Intel Xeon).", "r²SCAN+rVV10 elastic constants in VASP, 6 runs (100 atoms): 751 to 1,222 s each on 16 vCPUs (AMD EPYC, Intel Xeon).", "HSE06 levels in VASP, 4 runs (100 atoms): 182 to 272 s each on 16 vCPUs (AMD EPYC, Intel Xeon).", "r²SCAN optical spectrum in VASP, 4 runs (100 atoms): 450 to 1,042 s each on 16 vCPUs (AMD EPYC)."]}